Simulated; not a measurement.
{"formula": "FeI2", "space_group": "P-3m1", "property": "relaxed structure and ground state", "method": {"name": "optB86b-vdW", "program": "VASP 6.6.1", "in_general": "The crystal is relaxed with density functional theory in VASP, a plane-wave PAW code, using optB86b-vdW, a nonlocal van der Waals functional, with spin. DFT starts from a learned potential's guess (PET-MAD or PET-OMat) where that lies near the starting structure, and from the starting structure too where the guess goes far. A few collinear magnetic orders are tried wherever a moment survives, and the relaxation keeps the starting symmetry unless such an order lowers it. All this is at 0 K, for perfectly ordered crystals, without zero-point energy, spin–orbit coupling or a Hubbard U. VASP gives the energies, forces and stresses, and our own optimiser moves the atoms and the cell, with the stress corrected for the finite cutoff.", "caveats": ["This functional's exchange is a GGA's, which makes a magnetic insulator's gap far too narrow, or closes it. In our test rev-vdW-DF2 gave NiCl₂ 1.0 eV, where HSE06 gave 4.2.", "The ground state's runs didn't search the filling of the open d or f shell, so a state of lower energy, perhaps with a gap, may have been missed."]}, "notes": ["This functional's exchange is a GGA's, which makes a magnetic insulator's gap far too narrow, or closes it. In our test rev-vdW-DF2 gave NiCl₂ 1.0 eV, where HSE06 gave 4.2."], "structure": {"cell": {"a": 3.958, "c": 6.651}, "sites": [["Fe", "1a", 0, 0, 0], ["I", "2d", "1/3", "2/3", 0.2436]], "relaxed_in": "optB86b-vdW", "starting_structure": "a calculated one from the Materials Project", "before_relaxation": {"space_group": "P-3m1", "cell": {"a": 4.038, "c": 7.041}, "sites": [["Fe", "1a", 0, 0, 0], ["I", "2d", "1/3", "2/3", 0.2272]]}}, "values": {"volume_Å3_per_atom": 30.08, "density_g_per_cm3": 5.7, "band_gap_eV": 0.0, "magnetic_order": "antiferromagnetic", "net_spin_moment_μB_per_formula_unit": 0.0, "largest_atomic_spin_moment_μB": 3.4}, "measured": ["Measured at an unlisted temperature: a = 4.040 Å and c = 6.750 Å (Wyckoff, Crystal Structures, volume 1, 1963; COD 9009103). The relaxed volume is 5.4% smaller. Only the cell is compared, since that entry's coordinates are uncertain."], "notes_on_the_results": {"notes": ["Relaxed FeI₂: space group P-3m1, 3 atoms in the primitive cell, 30.08 Å³ per atom, 5.70 g/cm³", "Neighbours: Fe has 6 I at 2.80 Å [FeI₆ octahedron]. I has 3 Fe at 2.80 Å. The shortest Fe–Fe distance is 3.96 Å.", "The strongest bonds, judged by their lengths, form layers, and the shortest contact between those is I–I at 4.11 Å.", "Elemental Fe couldn't be calculated in optB86b-vdW, so there is no formation energy.", "Magnetism: antiferromagnetic, with no net moment. Spins are parallel out to 3.96 Å, and opposed in all of the Fe–Fe pairs at 6.65 Å and in none at 6.86 Å. The spins form alternating (001) layers, 6.7 Å apart. The moments within atomic spheres, whose radii are about 0.4 of each atom's shortest bond and so grow with it, are Fe ±3.40, I ±0.16 μB.", "This is the lowest state found from 11 collinear starts. On the structure relaxed from parallel spins, rougher runs with fewer k-points give the states these energies in meV per Fe, by the share of Fe–Fe pairs that are opposed: this order (none at 3.96 Å, all at 6.72 Å and none at 6.86 Å), −13.8; parallel, 0; 2/3 at 3.96 Å, none at 6.72 Å and 2/3 at 6.86 Å, +29; 2/3 at 3.96 Å, all at 6.72 Å and 2/3 at 6.86 Å, +32. With each relaxed and with the full k-points, this state lies 14.2 meV per Fe below parallel spins. The list leaves out further states, from +38 up.", "The Fe ions lie on a symmetry axis with their d level partly filled. Uniform strains that split it led to no clearly lower state, but no run started from a Jahn–Teller distortion that alternates from ion to ion. So optB86b-vdW could have missed a gap that needs such a distortion, or an order of the orbitals or charges.", "Band gap (optB86b-vdW): none, so it is a metal. The density of states at the Fermi level, averaged over about 0.1 eV, is 0.88 per eV per atom."]}, "run_times": {"this_calculation": ["VASP, optB86b-vdW single point, 17 runs (light settings): from 15 s (3 atoms, 196 k-points) to 58 min (12 atoms, 48 k-points, spin-polarised) on 16 vCPUs, summing to 92 min.", "The learned potential PET-OMat, finite-difference Hessian to precondition DFT's relaxation, 7 runs: from 9 s to 12 s (both of those: 3 atoms) on 4 vCPUs (AMD EPYC), summing to 73 s.", "VASP, optB86b-vdW relaxation, 7 runs: from 63 s (3 atoms, 144 k-points, 3 steps) to 13 min (6 atoms, 768 k-points, spin-polarised, 3 steps) on 16 vCPUs (AMD EPYC), summing to 31 min.", "VASP, optB86b-vdW single point with band energies (6 atoms, 768 k-points, bands at 95 k-points, spin-polarised): 4.0 min on 16 vCPUs (AMD EPYC).", "Together these used 34 vCPU-hours."]}}